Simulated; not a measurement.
{"formula": "WSi2", "space_group": "I4/mmm", "property": "the elastic constants, and the bulk, shear and Young's moduli, in a hybrid", "method": {"name": "small strains in a hybrid, starting from the crystal as relaxed in B3LYP", "program": "dft", "run_in": "B3LYP", "as_run": ["The DFT code strained the relaxed crystal in B3LYP. Its stresses are corrected for a coarse k-mesh by runs of r²SCAN. r²SCAN has next to no gap there, so that correction is rough. With unscreened exchange a metal's shear constants may be further off."], "in_general": "The crystal is strained slightly along each independent direction, in the hybrid that relaxed it and its own magnetic order. Each cell's atoms are relaxed on a coarse k-mesh, and r²SCAN's change of stress on a fine one corrects for that, except in a magnetic or correlated insulator, or where a strain nearly closes r²SCAN's gap. The moduli are Hill's means at 0 K. The DFT code relaxes the crystal and each strained cell's atoms, and gives the stresses. Our own scripts combine them and fit the constants.", "caveats": ["Those differ slightly, which adds to the error of any difference between the runs, and can by itself fail a check."]}, "caution": "Some of these results are doubtful; see the notes after them.", "values": {"bulk_modulus_in_GPa": 212, "shear_modulus_in_GPa": 190, "Young's_modulus_in_GPa": 439}, "structure": {"cell": {"a": 3.249, "c": 7.862}, "sites": [["W", "2a", 0, 0, 0], ["Si", "4e", 0, 0, 0.3359]], "relaxed_in": "B3LYP", "starting_structure": "a measured one from the Crystallography Open Database"}, "notes_on_the_results": {"notes": ["The DFT code strained the relaxed crystal in B3LYP. Its stresses are corrected for a coarse k-mesh by runs of r²SCAN. r²SCAN has next to no gap there, so that correction is rough. With unscreened exchange a metal's shear constants may be further off.", "Elastic constants in GPa (atoms relaxed under strains of about 2%, x along a and y in the plane of a and b): C₁₁ = 427, C₁₂ = 97.6, C₁₃ = 84.5, C₃₃ = 526, C₄₄ = 197, C₆₆ = 188.", "A polycrystal, by Hill's mean: bulk modulus 212 GPa, shear modulus 190 GPa, Young's modulus 439 GPa, Poisson's ratio 0.15.", "With 864 k-points on the coarse mesh in place of 512, the bulk and shear moduli are 212 and 191 GPa, and single strains' stiffnesses move by up to 2%.", "Held at the hybrid's lattice and not its own, and with its atoms relaxed, r²SCAN gives a bulk modulus of 205 GPa and a shear modulus of 192 GPa."], "on_the_method": {"caveats": ["With 864 k-points on the coarse mesh in place of 512, the bulk and shear moduli are 212 and 191 GPa, and single strains' stiffnesses move by up to 2%."]}}, "run_times": {"this_calculation": ["r²SCAN relaxation in a fixed cell for the elastic constants, 5 runs (3 atoms, 23×23×23 k-mesh): from 11 s (3 steps) to 38 s (4 steps) on 16 vCPUs, summing to 2.2 min.", "B3LYP relaxation in a fixed cell for the elastic constants, 4 runs (3 atoms, 512 k-points, 4 steps): 66 s to 26 min each on 16 vCPUs (AMD EPYC), summing to 53 min.", "r²SCAN single point for the elastic constants, 8 runs (3 atoms): from 4 s (512 k-points) to 6 s (864 k-points) on 4 vCPUs, summing to 41 s.", "r²SCAN single point for the elastic constants, 4 runs (3 atoms, 23×23×23 k-mesh): 5 to 13 s each on 16 vCPUs, summing to 39 s.", "B3LYP single point for the elastic constants, 4 runs (3 atoms, 864 k-points): 59 s to 2.2 min each on 16 vCPUs (Intel Xeon), summing to 5.3 min.", "Together these used 16 vCPU-hours."]}}